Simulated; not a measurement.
{"formula": "BaGeF", "space_group": "R-3m", "property": "optical response and colour of a metal", "method": {"name": "r²SCAN", "program": "dft", "known_error": "In our tests on 21 metals, its reflectance near 633 nm missed the measured one by 4 percentage points in the median, but by 19 to 28 in copper, TiN and AuAl₂, and in an earlier test by 38 in VN."}, "notes": ["The spectrum is that of independent particles, without local fields or spin–orbit coupling. The free electrons' damping isn't calculated, but taken as 0.1 eV. The transitions between bands are smeared by 0.1 eV, and their lifetimes, which would smooth peaks and dips, are left out.", "A reflectance is a flat surface's at normal incidence, and the colour is that of its mirror reflection in daylight. They and ε are means over polarisations. The film is free-standing and has that mean ε, and the sunlight is AM1.5G. The sphere is far smaller than the wavelength, and a value for a range is a mean over photon energy."], "caution": "Some of these results are doubtful; see the notes after them.", "values": {"unscreened_plasma_energy_of_free_electrons_eV": null, "polarisation_of_plasmon_and_onset": "none, as they are those of the mean ε", "lowest_plasmon_eV": null, "interband_onset_eV": null, "reflectance_percent": {"450 nm": 37, "550 nm": 34, "633 nm": 36, "650 nm": 35}, "permittivity_at_633_nm": {"ε1": 12, "ε2": 7.6}, "interband_ε2": {"0.5 eV": 0.6, "0.75 eV": 0.55, "1 eV": 2.2, "1.25 eV": 4.9, "1.5 eV": 4.6, "2 eV": 8.0, "3 eV": 13, "5 eV": 3.8}, "colour_CIELAB": {"L*": 65, "a*": 4, "b*": -3, "C*": 5}, "sunlight_absorbed_by_an_opaque_piece_percent": 67, "daylight_through_a_10_nm_film_percent": 43, "width_of_hyperbolic_range_eV": 0.0, "absorption_of_a_small_sphere_in_water_um2_per_um3": {"400 to 700 nm": 8.7, "700 to 1350 nm": 2.1}, "mean_interband_ε2_from_800_to_2500_nm": 2.7}, "structure": {"cell": {"a": 4.278, "c": 27.215}, "sites": [["Ba", "6c", 0, 0, 0.0993], ["Ge", "6c", 0, 0, 0.351], ["F", "6c", 0, 0, 0.1977]], "relaxed_in": "r²SCAN", "starting_structure": "a calculated one from the Alexandria database"}, "ground_state": {"method": "r²SCAN", "program": "dft", "energy_above_hull_meV_per_atom": 50, "magnetic_order": "none"}, "notes_on_the_results": {"notes": ["In this method it is a semimetal, whose few free carriers depend on how the Fermi level is smeared. Their plasma energy comes out about 0.5 eV (0.6 across c and 0.2 along c), which is too rough to count as a value, and the plasmon gets none either.", "Up to 8 eV, the mean ε₂ of the transitions between bands has local peaks of 19 at 3.2 eV and 8.1 at 5.3 eV. It is already over 1 at 0.3 eV, the lowest energy that is looked at, so no onset is given. But it falls under 1 higher up. Counting only energies below 5 eV, it stays there longest from 0.40 eV, and that stretch ends at 0.90 eV.", "At 633 nm, depending on the polarisation, it reflects 39% across c and 31% along c, a contrast of 8 points.", "Between 0.5 and 5 eV, a small sphere of it in water absorbs with its most prominent peak at 4.88 eV, where its cross-section for each volume is 113 μm² per μm³ and ε is −2.6 + 3.0i for the polarisation that absorbs most. The sphere's plasmon needs ε₁ near −3.5 and a small ε₂.", "From 3.25 eV to 5.35 eV, ε₁ is negative for one polarisation and positive for another, and that is the widest of several such stretches. But to count as hyperbolic it has to be larger in size than ε₂ in both, and no such range is 0.05 eV wide. Within that stretch it comes nearest at 4.40 eV, where ε is −5.5 + 5.7i across c and 4.2 + 4.0i along c.", "The remaining notes are on the crystal's structure and ground state.", "The ground state's bands, in r²SCAN, touch or overlap only slightly, and that functional can close a real gap."]}, "run_times": {"this_property": ["r²SCAN single point with independent-particle optics (6 atoms, 400 k-points, 83 bands, k·p interpolation between the k-points): 39 s on 4 vCPUs (AMD EPYC)."]}}